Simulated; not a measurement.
{"formula": "Na3PaV2Te6", "space_group": "C2/m", "property": "refractive index and optical absorption", "method": {"name": "r²SCAN+rVV10 by independent particles, moved to HSE06's gap, without excitons, local fields, phonons or spin–orbit coupling", "program": "dft", "known_error": "We have no test on magnets, and in our tests on 54 other crystals with direct gaps over 1.2 eV, it missed the refractive index measured below the gap by 3% on average."}, "notes": ["Spin–orbit coupling, which is left out, splits a partly filled f shell, and may change the gap and this spectrum markedly.", "HSE06 can open a false gap in a magnetic chalcogenide, pnictide or intermetallic compound of V, Cr, Fe, Co or Ni that is really a metal, or make a real gap far too wide: in one of our tests three times the measured one.", "The onsets share the error of HSE06's gap. We have no test on such magnets, and in our tests on four magnetic dioxides of actinides HSE06 missed the measured gap by 0.3 eV on average.", "Coordinates of k are in the reciprocal axes of the conventional cell.", "The remaining notes are on the crystal's structure and ground state.", "Few compounds of Pa have been made, so a missing competing phase is likelier than usual.", "A partly filled 5f shell has several states in r²SCAN, and a calculation can end in one that is up to 0.1 eV per atom above the lowest, with another gap and another ranking of the magnetic orders.", "With moments on an open 5f shell, the gap in r²SCAN+rVV10 was typically one to two thirds of HSE06's in our tests, both without spin–orbit coupling, which may narrow them.", "r²SCAN+rVV10 can choose the wrong magnetic order, or give one to a crystal that really has none."], "caution": "Some of these results are doubtful; see the notes after them.", "values": {"refractive_index_at_long_wavelengths": 2.73, "electronic_permittivity": 7.47, "refractive_index_at_589_nm": 3.4, "refractive_index_at_589_nm_by_polarisation": {"perpendicular to the ab plane": 2.83, "along a": 3.65, "along b": 3.66}, "birefringence_at_long_wavelengths": 0.331, "birefringence_at_589_nm": 0.828, "abbe_number": null, "onset_of_direct_absorption_at_1_per_μm_eV": 1.99, "onset_above_band_gap_eV": 0.17, "onset_of_direct_absorption_at_10_per_μm_eV": 2.2, "direct_absorption_at_589_nm_per_μm": 3.7, "efficiency_of_an_ideal_solar_cell_0.5_μm_thick_by_direct_absorption_percent": 21.9}, "structure": {"cell": {"a": 7.199, "b": 12.452, "c": 7.867, "beta": 107.81}, "sites": [["Na", "2a", 0, 0, 0], ["Na", "4g", 0, 0.3397, 0], ["Pa", "2d", 0, 0.5, 0.5], ["V", "4h", 0, 0.1673, 0.5], ["Te", "4i", 0.2227, 0, 0.7197], ["Te", "8j", 0.2491, 0.325, 0.7216]], "relaxed_in": "r²SCAN+rVV10", "starting_structure": "a calculated one from the Alexandria database"}, "ground_state": {"method": "r²SCAN+rVV10", "program": "dft", "energy_above_hull_meV_per_atom": 0, "magnetic_order": "ferromagnetic", "kind_of_order_is_decided_in_this_method": false}, "notes_on_the_results": {"notes": ["Every transition is moved up by 1.12 eV, which makes the least direct gap 1.82 eV, as in HSE06. That is also its band gap.", "The transition across r²SCAN+rVV10's least direct gap, at a point near k = (0.03, 0.5, −0.51), is forbidden or nearly so: its Kane energy 2|p|²/m is under 0.01 eV. The first transition at that point whose mean Kane energy is 1 eV or more lies 1.99 eV higher.", "Some polarisation reaches 1 per μm at 1.97 eV, and at 2.10 eV all of them do, a spread of 0.13 eV. The first polarisation lies at 3° from a and the last nearly perpendicular to the ab plane, 83° apart.", "Up to 9 eV, the mean ε₂, smoothed by 0.1 eV, has peaks of 5.3 at 2.6 eV, 8.6 at 4.2 eV, 8.3 at 5.2 eV and 8.0 at 7.5 eV.", "Light of 589 nm lies above the direct gap, so the index there is the real part of a complex one, which we haven't tested and which can change fast with the wavelength. The mean index rises by 0.1652 from 656 to 486 nm, for an Abbe number of 14.5, which doesn't count, since the crystal absorbs at or near those wavelengths.", "Sunlight (AM1.5G) offers 19.1 mA/cm² above the band gap of 1.82 eV, of which a film 500 nm thick on a mirror, with no reflection at its front, absorbs 15.7. With only the radiative loss of a perfect absorber with that gap, a film's efficiency would be 21.9%. That is as uncertain as the absorption near the edge.", "The shift exceeds the gap that it corrects, so the strength of the absorption near the edge is uncertain. Where that absorption is strong, the index is uncertain too, even at long wavelengths. In a magnet one shift for all transitions is crude, and those within an ion's own shell, which colour many such crystals, are missing. With Pa, spin–orbit coupling could lower the edge by anything from almost nothing to about 1.2 eV, and no value from this spectrum is corrected for that. If p, d or f levels of Pa and Te form a band edge, spin–orbit coupling mixes them, which can brighten a weak or forbidden transition, though not one that parity forbids, and can shrink the spread between polarisations. r²SCAN+rVV10 misplaces the f levels of Pa, so the transitions from or to them are unreliable.", "The remaining notes are on the crystal's structure and ground state.", "The ground state's moments on protactinium are the spins alone, without the orbital moments that spin–orbit coupling brings. The real moments on protactinium, and their order, may be quite different, or they may vanish.", "The magnetic order is undecided, since the lowest states are too close to rank with confidence.", "The gap depends on the order: in r²SCAN+rVV10 and on the same k-points, another state, with opposed spins and no net moment, has a gap that is 0.06 eV wider."]}, "run_times": {"this_property": ["HSE06 single point with band energies, 2 runs (12 atoms, 3×3×3 k-mesh, bands at 9 k-points, spin-polarised): 8.3 to 10 min each on 16 vCPUs (Intel Xeon).", "PBEsol+U single point, 3 runs (12 atoms, 8 k-points, spin-polarised): 17 to 68 s each on 4 vCPUs (Intel Xeon), summing to 1.8 min.", "PBEsol+U search for the lowest filling of the orbitals (12 atoms, 8 k-points, spin-polarised, light settings): 75 s on 4 vCPUs (Intel Xeon).", "r²SCAN+rVV10 single point with independent-particle optics, 2 runs (12 atoms, 162 k-points, spin-polarised): 81 s (1 k-point for the optics, 41 empty bands) and 19 min (82 empty bands, k·p interpolation between the k-points) on 16 vCPUs (Intel Xeon).", "Together these used 10 vCPU-hours."]}}